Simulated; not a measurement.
{"formula": "Cr3Ir", "space_group": "Pm-3n", "property": "relaxed structure and ground state", "method": {"name": "PBE0", "program": "dft", "in_general": "The crystal is relaxed with density functional theory in a plane-wave PAW code, using PBE0, a hybrid functional with a quarter of exact exchange, with spin. DFT starts from a learned potential's guess (PET-MAD or PET-OMat) where that lies near the starting structure, and from the starting structure too where the guess goes far. A few collinear magnetic orders are tried wherever a moment survives, and the relaxation keeps the starting symmetry unless such an order lowers it. All this is at 0 K, for perfectly ordered crystals, without zero-point energy, spin–orbit coupling, a Hubbard U or long-range dispersion forces. Here r²SCAN relaxes each crystal first and searches its magnetic orders. PBE0 then relaxes it again on a coarser k-mesh, and its energy is corrected to the usual mesh by the change that r²SCAN shows between the two. In HSE06, where we tested it, that leaves an error of about 2 meV per atom in an insulator, and up to 20 in a metal. Where both functionals give a crystal no moments and a gap of over 0.15 eV, and r²SCAN shows that the coarser mesh displaces its structure, that is corrected in the same way.", "caveats": ["In a magnetic alloy or element, PBE0 has several states of the d orbitals, and one of lower symmetry may lie below this one. In our tests in HSE06 one did in four of eight such metals, by 0.04 to 0.21 eV per atom."]}, "notes": ["In a magnetic alloy or element, PBE0 has several states of the d orbitals, and one of lower symmetry may lie below this one. In our tests in HSE06 one did in four of eight such metals, by 0.04 to 0.21 eV per atom.", "PBE0 began from r²SCAN's result, and ran on a coarser k-mesh. Its energy is corrected to the usual mesh by the change that r²SCAN shows between the two, which in a metal leaves it uncertain by 5 to 20 meV per atom."], "structure": {"cell": {"a": 4.86}, "sites": [["Cr", "6c", 0.25, 0, 0.5], ["Ir", "2a", 0, 0, 0]], "relaxed_in": "PBE0", "starting_structure": "a measured one from the Crystallography Open Database", "before_relaxation": {"space_group": "Pm-3n", "cell": {"a": 4.685}, "sites": [["Cr", "6c", 0.25, 0, 0.5], ["Ir", "2a", 0, 0, 0]]}}, "values": {"volume_Å3_per_atom": 14.35, "density_g_per_cm3": 10.07, "formation_energy_eV_per_atom": 0.112, "band_gap_eV": 0.0, "magnetic_order": "ferrimagnetic", "net_spin_moment_μB_per_formula_unit": 0.15, "largest_atomic_spin_moment_μB": 3.09}, "measured": ["Measured at an unlisted temperature: a = 4.685 Å (Flükiger et al., Journal of Physics and Chemistry of Solids 32, 459, 1971; COD 1524369). The relaxed volume is 11.6% larger."], "notes_on_the_results": {"notes": ["Relaxed Cr₃Ir: space group Pm-3n, 8 atoms in the primitive cell, 14.35 Å³ per atom, 10.07 g/cm³", "Neighbours: Cr has 10 Cr (2 at 2.43 and 8 at 2.98 Å) and 4 Ir at 2.72 Å. Ir has 12 Cr at 2.72 Å [icosahedron].", "Formation energy: 0.112 eV per atom, from antiferromagnetic bcc Cr (space group Im-3m) and fcc Ir (space group Fm-3m).", "Magnetism: ferrimagnetic, with a net moment of 0.15 μB per formula unit (μ₀M = 0.030 T). Its opposed Cr moments are equal, as in an antiferromagnet, and it counts as ferrimagnetic only because the cell that was calculated lacks the symmetry that relates their sites in the structure above. Spins are opposed in all of the Cr–Cr pairs at 2.43 Å and in half at 2.98 Å. The moments within atomic spheres, whose radii are about 0.4 of each atom's shortest bond and so grow with it, are Cr 3.09 and −3.05; Ir 0.09 μB. This order is the lowest that a search in r²SCAN found from 31 collinear starts. In r²SCAN itself, the best order with opposed spins lies 231 meV per Cr below parallel spins.", "This state strains the crystal by up to 0.4% and shifts atoms by up to 0.05 Å, which is averaged out in the structure above.", "r²SCAN had relaxed the crystal to 13.11 Å³ per atom.", "Band gap (PBE0): none, so it is a metal."]}, "run_times": {"this_calculation": ["r²SCAN single point, 35 runs (8 atoms): from 5 s to 67 s (both of those: 500 k-points, spin-polarised, light settings) on 4 vCPUs, summing to 12 min.", "r²SCAN single point, 7 runs (spin-polarised): from 8 s (16 atoms, 6×6×6 k-mesh, light settings) to 30 s (16 atoms, 250 k-points, light settings) on 16 vCPUs, summing to 99 s.", "r²SCAN relaxation, 7 runs (spin-polarised): from 5 s (8 atoms, 500 k-points, 5 steps) to 55 s (16 atoms, 6×6×6 k-mesh, 9 steps) on 16 vCPUs (AMD EPYC), summing to 2.7 min.", "PBE0 single point, 7 runs (8 atoms, 128 k-points, spin-polarised): 80 s to 5.7 min each on 16 vCPUs, summing to 19 min.", "PBE0 single point, with its SCF unconverged (8 atoms, 128 k-points, spin-polarised): 21 s on 16 vCPUs (AMD EPYC).", "PBE0 relaxation (8 atoms, 128 k-points, spin-polarised, 6 steps): 9.0 min on 16 vCPUs (AMD EPYC).", "PBE0 relaxation, with its SCF unconverged, 2 runs (8 atoms, 128 k-points, spin-polarised): 38 to 42 s each on 16 vCPUs.", "Together these used 9.8 vCPU-hours."]}}